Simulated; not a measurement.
{"formula": "Ba2Zn3Si", "space_group": "Fmmm", "property": "Bader charges", "method": {"name": "r²SCAN, with Bader's analysis of the density", "program": "our DFT code", "known_error": "In our tests on over 100 crystals, our DFT code's and VASP's mean charges of an element differed by 0.01 e in the median, and by about 0.3 e at most, in perchlorates, where our DFT code's match a calculation with all the electrons."}, "notes": ["Sites are numbered by element in the order of the structure's list, and are given only where an element's atoms differ by 0.05 e or more.", "A Bader charge is not an oxidation state: in a salt it's usually smaller, and in an alloy it also counts how the atoms share the space.", "Our own script averages the atoms' charges, and gives any maximum of the density on a bond between two like atoms of a non-metal or metalloid to those atoms.", "Electrons between the atoms, as in an electride, count as an atom's unless the density has a maximum there."], "values": {"mean_charges_e": {"Ba": 1.2, "Zn": -0.44, "Si": -1.08}, "charges_of_unlike_sites_e": {"Zn1": -0.4, "Zn2": -0.45}, "mean_basin_volumes_Å3": {"Ba": 29.5, "Zn": 25.3, "Si": 31.5}}, "structure": {"cell": {"a": 9.037, "b": 9.532, "c": 15.432}, "sites": [["Ba", "8f", 0.25, 0.25, 0.25], ["Ba", "8h", 0, 0.229, 0], ["Zn", "8i", 0, 0, 0.1742], ["Zn", "16n", 0.2364, 0, 0.4154], ["Si", "8i", 0, 0, 0.3354]], "relaxed_in": "r²SCAN", "starting_structure": "a calculated one from the Alexandria database"}, "ground_state": {"method": "r²SCAN", "program": "our DFT code", "energy_above_hull_meV_per_atom": 43, "magnetic_order": "none"}, "run_times": {"this_property": ["Our DFT code, r²SCAN single point with Bader charges (12 atoms, 288 k-points): 17 s on 16 vCPUs (AMD EPYC)."]}}